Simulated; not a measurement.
{"formula": "BaAl4Se7", "space_group": "Pc", "property": "relaxed structure and ground state", "method": {"name": "r²SCAN-L", "program": "VASP 6.6.1", "in_general": "The crystal is relaxed with density functional theory in VASP, a plane-wave PAW code, using r²SCAN-L, a meta-GGA functional that takes the density's Laplacian in place of the orbitals' kinetic energy, with spin. DFT starts from a learned potential's guess (PET-MAD or PET-OMat) where that lies near the starting structure, and from the starting structure too where the guess goes far. A few collinear magnetic orders are tried wherever a moment survives, and the relaxation keeps the starting symmetry unless such an order lowers it. All this is at 0 K, for perfectly ordered crystals, without zero-point energy, spin–orbit coupling, a Hubbard U or long-range dispersion forces. VASP gives the energies, forces and stresses, and our own optimiser moves the atoms and the cell, with the stress corrected for the finite cutoff. With moments it converges badly in VASP at these settings. In our tests on 16 small magnets a tenth of its runs failed, and only four crystals had a result after four or more hours on 16 CPUs. Four elements that it doesn't take here converged in it to energies that seem too low by over 0.1 eV per atom, and a compound could do the same.", "caveats": ["In our tests this functional took one or more elements, which it isn't run on, to energies that seem too low by over 0.1 eV per atom. A compound could do the same."]}, "values": {"volume_Å3_per_atom": 26.6, "density_g_per_cm3": 4.15, "formation_energy_eV_per_atom": -1.244, "band_gap_eV": 2.79, "least_direct_gap_eV": 2.79, "magnetic_order": "none"}, "structure": {"cell": {"a": 7.674, "b": 6.565, "c": 14.798, "beta": 121.1}, "sites": [["Ba", "2a", 0, 0.1438, 0], ["Al", "2a", 0.0761, 0.3496, 0.3204], ["Al", "2a", 0.3316, 0.1308, 0.8235], ["Al", "2a", 0.5569, 0.3417, 0.3051], ["Al", "2a", 0.5673, 0.483, 0.0448], ["Se", "2a", 0.0073, 0.0037, 0.2736], ["Se", "2a", 0.2409, 0.4045, 0.503], ["Se", "2a", 0.2407, 0.4734, 0.7411], ["Se", "2a", 0.4652, 0.0179, 0.2257], ["Se", "2a", 0.5658, 0.1331, 0.007], ["Se", "2a", 0.7473, 0.4765, 0.7393], ["Se", "2a", 0.7768, 0.3558, 0.4899]], "relaxed_in": "r²SCAN-L", "starting_structure": "a measured one from the Crystallography Open Database", "before_relaxation": {"space_group": "Pc", "cell": {"a": 7.556, "b": 6.452, "c": 14.574, "beta": 121.23}, "sites": [["Ba", "2a", 0, 0.1407, 0], ["Al", "2a", 0.0733, 0.3463, 0.3164], ["Al", "2a", 0.3305, 0.1349, 0.8208], ["Al", "2a", 0.5577, 0.3379, 0.304], ["Al", "2a", 0.5623, 0.4901, 0.0431], ["Se", "2a", 0.0007, 0.0005, 0.2641], ["Se", "2a", 0.236, 0.3924, 0.5004], ["Se", "2a", 0.2373, 0.4784, 0.7371], ["Se", "2a", 0.472, 0.0114, 0.2268], ["Se", "2a", 0.5533, 0.1367, 0.0043], ["Se", "2a", 0.7458, 0.474, 0.7389], ["Se", "2a", 0.775, 0.353, 0.4914]]}}, "measured": ["Measured at 93 K: a = 7.556 Å, b = 6.452 Å, c = 14.574 Å and β = 121.23° (Mei et al., Dalton Transactions, 2011; COD 7015593). The relaxed volume is 5.1% larger. In the measured cell, the relaxed fractional coordinates put every atom within 0.10 Å of its measured place."], "notes_on_the_results": {"notes": ["Relaxed BaAl₄Se₇: space group Pc, 24 atoms in the primitive cell, 26.60 Å³ per atom, 4.15 g/cm³", "Neighbours: Ba has 11 Se at 3.39 to 4.15 Å [1 more Se at 4.29 Å]. Al1, Al2, Al3 and Al4 have 4 Se at 2.34 to 2.48 Å [AlSe₄ tetrahedron, angles 99 to 125°]. Se1, Se2 and Se4 have 2 Al at 2.34 to 2.37 Å (100 to 103° apart) and 2 Ba (1 at 3.48 to 3.52 and 1 at 4.04 to 4.15 Å). Se3 and Se6 have 3 Al at 2.42 to 2.48 Å and 1 Ba at 3.96 Å. Se5 has 2 Al at 2.36 Å (101° apart) and 1 Ba at 3.39 Å. Se7 has 2 Al at 2.36 and 2.39 Å (102° apart) and 2 Ba at 3.67 Å. The shortest Al–Al distance is 3.63 Å.", "Formation energy: −1.244 eV per atom, from bcc Ba (space group Im-3m), fcc Al (space group Fm-3m) and trigonal Se (space group P3_121).", "Magnetism: no moments survive from a start with parallel spins.", "Band gap (r²SCAN-L): 2.79 eV, direct, at the zone-boundary point k = (0, 0.5, 0). Here k is in the reciprocal axes of the conventional cell."]}, "run_times": {"this_calculation": ["The learned potential PET-MAD, first guess at the structure, which DFT may not use (24 atoms): 9 s on 4 vCPUs (AMD EPYC).", "VASP, r²SCAN-L single point, 2 runs (24 atoms): 3.8 min (8 k-points, spin-polarised, light settings) and 6.7 min (36 k-points) on 16 vCPUs (AMD EPYC).", "The learned potential PET-OMat, finite-difference Hessian to precondition DFT's relaxation (24 atoms): 10 s on 4 vCPUs (Intel Xeon).", "VASP, r²SCAN-L relaxation (24 atoms, 8 k-points, 3 steps): 16 min on 16 vCPUs (AMD EPYC).", "VASP, r²SCAN-L single point with band energies (24 atoms, 18 k-points, bands at 83 k-points): 28 min on 16 vCPUs (AMD EPYC).", "Together these used 15 vCPU-hours."]}}